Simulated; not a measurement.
{"formula": "La5V2O12", "space_group": "C2", "property": "band gap and magnetic moments under pressure", "method": {"name": "r²SCAN+U (U = 1 eV on V), from cells of slightly less and more volume with the shape and atoms relaxed, at 0 K", "program": "dft", "known_error": "In our tests of r²SCAN on nine mostly stiff crystals without moments, the gap's dE/d ln V was on average 1.0 eV from the measured one and its dE/dP 7 meV per GPa, though a soft crystal's error per GPa can be many times that, and those tests say nothing of a magnet's slopes."}, "notes": ["The remaining notes are on the crystal's structure and ground state.", "r²SCAN+U can choose the wrong magnetic order, or give one to a crystal that really has none.", "A U can give moments to a compound with one d electron that really has none, as it does the metal SrVO₃, and VO₂, whose ions really pair.", "With a U, an order of the d orbitals can distort a crystal far more than it really does."], "caution": "Some of these results are doubtful; see the notes after them.", "values": {"gap_slope_with_pressure_meV_per_GPa": -9.1, "gap_slope_with_log_volume_eV": 1.16, "least_direct_gap_slope_with_log_volume_eV": -0.33, "log_moment_slope_with_log_volume": 0.04, "hydrostatic_bulk_modulus_GPa": 127}, "structure": {"cell": {"a": 12.693, "b": 6.089, "c": 7.764, "beta": 107.44}, "sites": [["La", "2a", 0, 0, 0], ["La", "4c", 0.1879, 0.4974, 0.8554], ["La", "4c", 0.1917, 0.4995, 0.3353], ["V", "2b", 0, 0.2006, 0.5], ["V", "2b", 0, 0.7274, 0.5], ["O", "4c", 0.0013, 0.5022, 0.3333], ["O", "4c", 0.0015, 0.0182, 0.672], ["O", "4c", 0.1501, 0.2599, 0.5726], ["O", "4c", 0.1507, 0.7478, 0.573], ["O", "4c", 0.1552, 0.7502, 0.0808], ["O", "4c", 0.1557, 0.2483, 0.0816]], "relaxed_in": "r²SCAN+U (U = 1 eV on V)", "starting_structure": "a calculated one from the Alexandria database"}, "ground_state": {"method": "r²SCAN+U", "program": "dft", "energy_above_hull_meV_per_atom": 26, "band_gap_eV": 1.47, "magnetic_order": "ferromagnetic", "kind_of_order_is_decided_in_this_method": false}, "notes_on_the_results": {"notes": ["With 2% less and more volume (steps of 0.02 in ln V), and the shape and atoms relaxed, in the same magnetic order, the pressure changes by +2.66 and −2.41 GPa, which is a bulk modulus of 127 GPa. Each 1% of volume changes a by 0.18%, b by 0.46% and c by 0.38%, and the angles too.", "The r²SCAN+U gap changes by −25 meV when squeezed and by +21 meV when stretched, so dE/d ln V is 1.16 eV and dE/dP is −9.1 meV per GPa.", "The least direct gap changes by +3 meV when squeezed and by −10 meV when stretched, so its dE/d ln V is −0.33 eV and its dE/dP is 2.6 meV per GPa. The two sides differ, so that slope is rough.", "The integral of the spin density's size, which is 0.07 μB per atom, changes by −0.08% when squeezed and by +0.09% when stretched, so d ln m/d ln V is 0.04. The net moment doesn't change.", "Its elastic constants didn't settle whether the structure is mechanically stable, and these results are for it with its symmetry kept.", "A slope of under 1 eV in the volume is within the method's error, so even its sign is unsure.", "The remaining notes are on the crystal's structure and ground state.", "The crystal's relaxation began in space group C2/m with 19 atoms in the primitive cell, and didn't keep that symmetry.", "The magnetic order is undecided, since the lowest states are too close to rank with confidence.", "The gap depends on the order: in r²SCAN+U and on the same k-points, another state, with opposed spins and no net moment, has a gap that is 0.06 eV wider."]}, "run_times": {"this_property": ["r²SCAN+U relaxation in a fixed cell, 7 runs (19 atoms, 144 k-points, spin-polarised): from 2.1 min (6 steps) to 7.5 min (7 steps) on 16 vCPUs, summing to 30 min.", "r²SCAN+U single point with band energies, 3 runs (19 atoms, 144 k-points, spin-polarised): from 38 s to 2.1 min (both of those: bands at 54 k-points) on 16 vCPUs, summing to 3.9 min.", "Together these used 8.9 vCPU-hours."]}}